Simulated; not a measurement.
{"formula": "Na2RhTeO6", "space_group": "R3", "property": "effective masses", "method": {"name": "r²SCAN without spin–orbit coupling or phonons, as the bare bands' conductivity masses, averaged over each edge's carriers at 300 K", "program": "The DFT code and BoltzTraP2 26.3.1"}, "notes": ["A carrier's mass is the harmonic mean over directions.", "The distance to the next band is the least at one k-point, among the states within 0.1 eV of the edge.", "The masses are averaged over magnetic domains.", "Spin–orbit coupling on its heavy atoms can change the masses markedly.", "The moments are held in their order, which a real crystal may have lost at 300 K. Another order, even of nearly the same energy, can halve or double a heavy mass.", "Values are capped at 50 mₑ. A heavier mass is only rough, and the interpolation's noise can make it far too light.", "The magnetic cell is 4 times as large as the crystal's primitive cell. That folds the bands, so the next band can be the same one, brought from another wavevector.", "The remaining notes are on the crystal's structure and ground state.", "The magnetic orders were compared without spin–orbit coupling, which is strong on Rh, and can change which is lowest.", "r²SCAN can choose the wrong magnetic order, or give one to a crystal that really has none."], "caution": "Some of these results are doubtful; see the notes after them.", "structure": {"cell": {"a": 5.238, "c": 15.808}, "sites": [["Na", "3a", 0, 0, 0], ["Na", "3a", 0, 0, 0.2817], ["Rh", "3a", 0, 0, 0.4753], ["Te", "3a", 0, 0, 0.8019], ["O", "9b", -0.0003, 0.3803, 0.0691], ["O", "9b", 0.0528, 0.7045, 0.5415]], "relaxed_in": "r²SCAN", "starting_structure": "a calculated one, made by putting other elements into a structure from the Materials Project or the Crystallography Open Database and relaxing it with the learned potential PET-OMat"}, "values": {"electron_mass_mₑ": "over 50", "electron_masses_by_direction_mₑ": {"in the ab plane": "over 50", "along c": "over 50"}, "electron_density_of_states_mass_mₑ": 22, "effective_density_of_conduction_states_at_300_K_per_cm3": 2.5e+21, "distance_to_the_next_conduction_band_of_its_spin_eV": 0.01, "hole_mass_mₑ": 40, "hole_masses_by_direction_mₑ": {"in the ab plane": 30, "along c": "over 50"}, "hole_density_of_states_mass_mₑ": 18, "effective_density_of_valence_states_at_300_K_per_cm3": 1.9e+21, "distance_to_the_next_valence_band_of_its_spin_eV": 0.01}, "ground_state": {"method": "r²SCAN", "program": "dft", "energy_above_hull_meV_per_atom": 6, "magnetic_order": "antiferromagnetic", "kind_of_order_is_decided_in_this_method": false}, "notes_on_the_results": {"notes": ["Electrons: 110 mₑ in the ab plane and 170 along c, with a harmonic mean of 120. Their density-of-states mass, with all bands and valleys, is 21.7 mₑ. At the edge's own wavevector, the next band of its spin lies 0.07 eV higher. Among the states within 0.1 eV of the edge, that vertical distance falls to about 0.01 eV.", "Holes: 29.6 mₑ in the ab plane and 140 along c, with a harmonic mean of 40.2. Their density-of-states mass, with all bands and valleys, is 17.7 mₑ. At the edge's own wavevector, the next band of its spin lies 0.08 eV lower. Among the states within 0.1 eV of the edge, that vertical distance falls to about 0.01 eV.", "The gap of these bands, 0.61 eV, is well under HSE06's, 2.07, so their edges may be other states than the real ones, or have other shapes.", "The remaining notes are on the crystal's structure and ground state.", "The magnetic order is undecided, since the lowest states are too close to rank with confidence.", "The gap depends on the order: in r²SCAN and on the same k-points, another state, with a net moment of 1.0 μB per formula unit, has a gap that is 0.13 eV narrower.", "In its magnetic order, a distortion strains the crystal by up to 0.6% and shifts atoms by up to 0.06 Å, which is averaged out in the structure that is given.", "Without a U, the gap in r²SCAN of a compound with moments on an open d shell can be several times too narrow."], "on_the_method": {"known_error": "We have no test on magnets or on bands as narrow as its electrons' and holes', whose masses depend strongly on the functional, and whose real carriers often hop as small polarons."}}, "run_times": {"this_property": ["r²SCAN single point with band energies, 4 runs (40 atoms, 72 k-points, spin-polarised): from 1.9 min (bands at 58 k-points) to 3.7 min (bands at 320 k-points) on 16 vCPUs, summing to 12 min.", "BoltzTraP2, band interpolation and Boltzmann transport (40 atoms, 16 bands, 168 irreducible k-points): 5 s on 4 vCPUs (AMD EPYC).", "Together these used 3.2 vCPU-hours."]}}